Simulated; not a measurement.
{"formula": "MnTaS4", "space_group": "C2/m", "property": "plasma frequency and Fermi velocity", "method": {"name": "r²SCAN+rVV10", "program": "The DFT code and BoltzTraP2 26.3.1", "known_error": "In our tests on 28 metals, its plasma frequencies missed the measured ones by 13% in the median and were mostly too high, most of all in the magnets Fe and FeSn, at 1.7 and 2.6 times the measured."}, "notes": ["BoltzTraP2 interpolated the bands from 1334 irreducible k-points. The sums over the Fermi surface are at 300 K, without spin–orbit coupling. The plasma frequency is Drude's, unscreened. All electrons are taken to have one mean free path λ, which isn't calculated. Correlations that make electrons heavier are left out.", "These are the figures of the magnetic order that is given, and can change much with that order.", "The remaining notes are on the crystal's structure and ground state.", "Without a U, r²SCAN+rVV10 can turn an insulating sulfide or selenide with moments into a metal, as r²SCAN did GaV₄S₈ in our tests, though most such metals had no gap in HSE06 either.", "r²SCAN+rVV10 can give a metal moments that are too large, or that the real one lacks, and can choose the wrong order."], "structure": {"cell": {"a": 12.972, "b": 3.45, "c": 5.933, "beta": 117.68}, "sites": [["Mn", "2a", 0, 0, 0], ["Ta", "2d", 0, 0.5, 0.5], ["S", "4i", 0.1234, 0, 0.4504], ["S", "4i", 0.3787, 0, 0.045]], "relaxed_in": "r²SCAN+rVV10", "starting_structure": "a calculated one from the Alexandria database"}, "values": {"plasma_frequency_eV": 2.4, "rms_fermi_velocity_1e5_m_per_s": 3.9, "resistivity_times_mean_free_path_1e-16_ohm_m2": 35.4, "lowest_plasma_frequency_eV": 1.19, "highest_plasma_frequency_eV": 3.25, "resistivity_times_mean_free_path_along_best_axis_1e-16_ohm_m2": 20.0, "resistivity_times_mean_free_path_along_worst_axis_1e-16_ohm_m2": 119, "spin_polarisation_of_current_percent": 55}, "ground_state": {"method": "r²SCAN+rVV10", "program": "dft", "energy_above_hull_meV_per_atom": 26, "magnetic_order": "ferromagnetic"}, "notes_on_the_results": {"notes": ["The plasma frequency is 3.25 eV along b, 2.30 at 3° from c and 1.19 at 3° from the normal to the bc plane, with a root mean square of 2.40.", "The resistivity times λ is 20.0 × 10⁻¹⁶ Ω m² along b, 38.2 at 5° from c and 119 at 5° from the normal to the bc plane, with a harmonic mean of 35.4.", "The mean plasma frequency is 2.11 eV for the majority spin and 1.14 eV for the minority spin, which add in squares. In these sums the two spins have 0.21 and 0.07 states per eV and atom, with root-mean-square velocities of 4.00 and 3.62 × 10⁵ m/s. With one relaxation time, the current's spin polarisation is 55%, in favour of the majority spin."]}, "run_times": {"this_property": ["r²SCAN+rVV10 single point with band energies, 6 runs (6 atoms, 960 k-points, spin-polarised): from 13 s (bands at 463 k-points) to 23 s (bands at 667 k-points) on 16 vCPUs (AMD EPYC), summing to 2.0 min.", "BoltzTraP2, band interpolation and Boltzmann transport, 3 runs (6 atoms, 5 bands): from 4 s (463 irreducible k-points) to 8 s (1,334 irreducible k-points) on 4 vCPUs (AMD EPYC), summing to 17 s.", "Together these used 33 vCPU-minutes."]}}